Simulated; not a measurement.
{"formula": "In2O3", "space_group": "Ia-3", "property": "a dopant's or impurity's charge states, levels and formation energy", "of": {"defect": "interstitial Ta"}, "series": ["Guests between the atoms in In2O3 (Ia-3)", "Ta between the atoms in different crystals"], "results": {"r²SCAN": {"method": {"name": "r²SCAN supercell at one k-point, searched from several starting structures in PBEsol, with more supplied afterwards, corrected for its size, and set against HSE06's band edges, with the energies of the states that are stable or nearly so from a larger supercell of 160 atoms", "program": "VASP 6.6.1 for the supercells and the alignment of the band edges, and our DFT code for the host's permittivities, gap in HSE06 and competing phases, with our own scripts for the search, the relaxations and the size correction", "known_error": "As it's run here, against 10 measured levels of interstitials (all in Si or Ge), this method was 0.08 eV off on average, or 7% of the gap (18% at worst), where guessing mid-gap is 27% off. Any that it didn't find in the gap (2) count as at its edge. That passed our mark. As it's run here, against 33 measured levels of 4d and 5d metals on a site (21 in Si or Ge), this method was 0.18 eV off on average, or 14% of the gap (35% at worst), and mostly too high, where guessing mid-gap is 26% off. Any that it didn't find in the gap (5) count as at its edge. That passed our mark. The tests of the method as it's run here weren't blind: the calculation, and our rules for which values count, were refined after results on those cases had been seen, though nothing was fitted to them. Formation energies were checked only for 8 interstitial 3d metals in Si, and were 0.43 eV (16%) from measured ones on average, and mostly too low.", "formation_energies": "They are VASP's, all lowered by 0.26 eV, which is our DFT code's difference from it on single points at a charge of +5, each with its own elements. That is because VASP's PAW files here are lighter."}, "values": {"host_band_gap_in_HSE06_eV": 2.6, "stable_charges": [5, 4], "further_charges_may_be_stable": true, "transition_levels": [{"charges": "+5/+4", "above_valence_band_eV": null, "below_conduction_band_eV": null}], "formation_energy_with_fermi_level_at_valence_band_top_eV": {"+5": -8.65, "+4": null}, "formation_energy_with_fermi_level_in_mid_gap_eV": -2.14, "growth_for_these_energies": {"favours_the_defect": "most", "chemical_potentials_from_elements_at_0_K_eV": {"Ta": -3.48}, "in_equilibrium_with": ["solid InO from Alexandria", "solid InTaO₄ from the Materials Project"]}}, "bader_charges": {"method": "Bader's partition of r²SCAN's density in our DFT code, on VASP's structures and spins, in units of e. They are usually much smaller than formal charges.", "by_the_cell's_charge": {"+5": {"guest": 3.04, "nearest_neighbours": [{"element": "O", "count": 6, "mean_charge": -1.29, "in_the_perfect_crystal": -1.3}]}}}, "second_code": {"method": "Our DFT code repeated the stable states in r²SCAN as single points on VASP's structures and spins, with its own PAW files and its own energies of the elements. It then searched each for a lower electronic state, with the spin free and the atoms held. The structures, the band edges, any change in a larger supercell and any hydrogen-like estimate are taken from the first calculation, so those aren't checked.", "formation_energy_from_the_elements_in_mid_gap": {"VASP_eV": -5.36, "dft_eV": -5.62, "difference_as_percent": -4.8}, "search_by_charge": {"+5": "It found no state more than 0.05 eV lower."}}}, "HSE06": {"method": {"name": "HSE06 supercell at one k-point, with the atoms relaxed from where r²SCAN left them after a search in PBEsol, and from the structures that were supplied afterwards, and corrected for its size, with r²SCAN's changes of energy in a larger supercell of 160 atoms", "program": "Our DFT code, after the semilocal runs in VASP 6.6.1, with our own scripts for the search, the relaxations and the size correction", "known_error": "As it's run here, against 9 measured levels of interstitials (all in Si or Ge), this method was 0.13 eV off on average, or 12% of the gap (28% at worst), where guessing mid-gap is 26% off. Any that it didn't find in the gap (2) count as at its edge. That missed our pass mark, since it lacked over a fifth of the levels. It gave no value for 1 more. As it's run here, against 33 measured levels of 4d and 5d metals on a site (21 in Si or Ge), this method was 0.12 eV off on average, or 10% of the gap (32% at worst), and mostly too high, where guessing mid-gap is 26% off. Any that it didn't find in the gap (6) count as at its edge. That passed our mark. The tests of the method as it's run here weren't blind: the calculation, and our rules for which values count, were refined after results on those cases had been seen, though nothing was fitted to them."}, "values": {"host_band_gap_eV": 2.61, "stable_charges": null, "transition_levels": [{"charges": "+5/+4", "above_valence_band_eV": null, "below_conduction_band_eV": null}, {"charges": "+4/+3", "above_valence_band_eV": null, "below_conduction_band_eV": null}, {"charges": "+3/+2", "above_valence_band_eV": null, "below_conduction_band_eV": null}, {"charges": "+2/+1", "above_valence_band_eV": null, "below_conduction_band_eV": null}, {"charges": "+1/0", "above_valence_band_eV": null, "below_conduction_band_eV": null}]}}, "DD-RSH-CAM": {"method": {"name": "DD-RSH-CAM supercell at one k-point, with the atoms relaxed from where r²SCAN left them after a search in PBEsol, and from the structures that were supplied afterwards, and corrected for its size, with r²SCAN's changes of energy in a larger supercell of 160 atoms", "program": "Our DFT code, after the semilocal runs in VASP 6.6.1, with our own scripts for the search, the relaxations and the size correction", "known_error": "As it's run here, against 9 measured levels of interstitials (all in Si or Ge), this method was 0.23 eV off on average, or 20% of the gap (54% at worst), and mostly too high, where guessing mid-gap is 26% off. Any that it didn't find in the gap (2) count as at its edge. That missed our pass mark, since it lacked over a fifth of the levels. It gave no value for 1 more. As it's run here, against 31 measured levels of 4d and 5d metals on a site (21 in Si or Ge), this method was 0.17 eV off on average, or 13% of the gap (32% at worst), and mostly too high, where guessing mid-gap is 25% off. Any that it didn't find in the gap (6) count as at its edge. That passed our mark. It gave no value for 2 more. The tests of the method as it's run here weren't blind: the calculation, and our rules for which values count, were refined after results on those cases had been seen, though nothing was fitted to them."}, "values": {"host_band_gap_eV": 3.68, "stable_charges": null, "transition_levels": [{"charges": "+5/+4", "above_valence_band_eV": null, "below_conduction_band_eV": null}, {"charges": "+4/+3", "above_valence_band_eV": null, "below_conduction_band_eV": null}, {"charges": "+3/+2", "above_valence_band_eV": null, "below_conduction_band_eV": null}, {"charges": "+2/+1", "above_valence_band_eV": null, "below_conduction_band_eV": null}, {"charges": "+1/0", "above_valence_band_eV": null, "below_conduction_band_eV": null}]}}}, "agreement": "This defect has settled charges or levels only in r²SCAN, so no other functional confirms them.", "formation_energy_from_the_elements_in_mid_gap": {"about": "The guest comes from its element at 0 K, and any atom that it replaces returns to its own, so no compound limits their chemical potentials. The Fermi level is in the middle of HSE06's gap, and each method has its own lowest charge there. The elements have r²SCAN's structures and magnetic orders in each method, but for weak moments and moves worth under 0.05 eV, and any change that r²SCAN found in a larger supercell is added in each, unless the notes on HSE06 say otherwise. Unless it's noted otherwise, the r²SCAN and rev-vdW-DF2 values are VASP's, shifted by our DFT code's difference from it on single points in r²SCAN. The HSE06 value comes from the same code and supercells as its levels, with no dispersion forces. The rev-vdW-DF2 value comes from single points in VASP on r²SCAN's structures and spins, at each charge within 0.5 eV of the lowest in r²SCAN. HSE06's and rev-vdW-DF2's formation energies haven't been checked against measurements. HSE06's value rests on elemental Ta, and a hybrid is poorly suited to a metal with partly filled d bands. The shift of VASP's values is 0.26 eV downwards.", "r²SCAN": {"program": "VASP, shifted towards our DFT code", "charge": 5, "energy_eV": -5.62}, "HSE06": {"program": "our DFT code", "charge": 5, "energy_eV": -5.41, "by_charge_with_fermi_level_at_valence_band_top_eV": {"+5": -11.92}}, "rev-vdW-DF2": {"program": "VASP, shifted towards our DFT code", "charge": 5, "energy_eV": -5.24}, "agreement": {"on_the_sign": "they agree", "spread_eV": 0.38, "spread_as_percent_of_the_mean_size": 7}}, "explaining_quantities": {"about": "These are for the first supercell, and the charges that came out stable, except those whose energy is only an estimate. Each functional relaxes from the last one's structure, and stops once it's predicted to gain under 8 meV more (16 in r²SCAN, after its first step), so distances may be a few hundredths of an Å off its own minimum, or still the last one's. One k-point can split bonds that should be equal, by as much as 6% for a soft centre in a narrow gap, and so a splitting of that size doesn't show a real distortion. A guest's move off its site may be false too. Orbitals are Kohn–Sham ones at the supercell's one k-point, which misses the band edges, and count from that functional's own valence-band top with no correction for the cell's charge, so they aren't transition levels. The nearest atoms needn't all be bonded.", "host_band_edges_on_r²SCAN's_structure_with_the_mean_potentials_aligned": {"r²SCAN": {"valence_band_top_eV": 0.0, "conduction_band_bottom_eV": 1.66}, "HSE06": {"valence_band_top_eV": -0.75, "conduction_band_bottom_eV": 1.85}}, "host_static_permittivity_in_r²SCAN_principal_values": [10.5, 10.5, 10.5], "r²SCAN": {"moments_and_shares": "within VASP's atomic spheres", "by_charge": {"+5": {"nearest_atoms_Å": {"O": [1.97, 1.97, 1.98, 2.0, 2.06, 2.12]}, "largest_move_of_a_host_atom_Å": 3.39, "the_cell's_moment_μB": 0, "highest_filled_orbital": {"eV": 0.01, "percent_on_the_guest": 0}, "lowest_empty_orbital": {"eV": 2.34, "percent_on_the_guest": 1}}}}, "HSE06": {"moments_and_shares": "Hirshfeld's and Voronoi's, in our DFT code", "by_charge": {"+5": {"is_settled": false, "nearest_atoms_Å": {"O": [1.96, 1.96, 1.97, 2.0, 2.05, 2.12]}, "largest_move_of_a_host_atom_Å": 3.39, "the_cell's_moment_μB": 0, "highest_filled_orbital": {"eV": 0.0, "percent_on_the_guest": 0}, "lowest_empty_orbital": {"eV": 3.32, "percent_on_the_guest": 1}}}}, "DD-RSH-CAM": {"moments_and_shares": "Hirshfeld's and Voronoi's, in our DFT code", "by_charge": {"+5": {"is_settled": false, "nearest_atoms_Å": {"O": [1.95, 1.96, 1.97, 1.99, 2.05, 2.11]}, "largest_move_of_a_host_atom_Å": 3.38, "the_cell's_moment_μB": 0, "highest_filled_orbital": {"eV": 0.01, "percent_on_the_guest": 0}, "lowest_empty_orbital": {"eV": 4.43, "percent_on_the_guest": 1}}}}}, "structure": {"host": {"relaxed_in": "r²SCAN", "relaxed_by": "our DFT code", "cell": {"a": 10.157}, "sites": [["In", "8a", 0, 0, 0], ["In", "24d", 0.2839, 0, 0.25], ["O", "48e", 0.0954, 0.1401, 0.6322]], "starting_structure": "a measured one from the Crystallography Open Database"}, "defect_in_r²SCAN": {"supercell_vectors_Å": [[0.0, 0.0, -10.157], [0.0, 10.157, 0.0], [10.157, 0.0, 0.0]], "the_16_nearest_atoms_from_the_guest_by_charge_Å": {"+5": [["O", 0.82, -0.96, -1.51], ["O", 1.19, 1.47, 0.55], ["O", -1.25, -1.41, 0.59], ["O", -0.93, 1.01, -1.46], ["O", 1.35, -1.09, 1.1], ["O", -1.37, 1.15, 1.14], ["In", -0.02, -2.49, 2.12], ["In", 2.54, 0.35, 2.17], ["In", -0.03, 2.58, 2.18], ["In", -2.58, -0.34, 2.16], ["In", 2.2, -2.55, -0.4], ["In", -2.26, 2.57, -0.37], ["In", 0.34, 2.23, -2.6], ["O", -1.0, -1.1, 3.45], ["O", 0.95, 1.16, 3.45], ["In", -2.95, -2.46, -0.37]]}}}, "notes": {"on all the methods": ["Charges from +5 to +1 were calculated, in a supercell of 80 atoms whose images lie 10.2 Å apart. There, at one mean-value k-point, away from Γ, VASP relaxed 56 defect structures with PBEsol, and then, with r²SCAN, the best at each charge that the defect held. A relaxation stops, often at its first step in the second functional, once it is predicted to gain under 4 meV more in the first or 8 meV in the second (16 after its first step), and that gain is counted. One that runs out of steps may have up to 50 meV left. The size correction (after Kumagai and Oba) uses a static permittivity of 10.5. Of the structures in PBEsol, 36 began from random places, at charges of +5, +4 and +3, and one of these came to no usable end. Where PBEsol left other forms near the best there, the lowest few were relaxed in r²SCAN too. Last, one in PBEsol began from the best structure of a nearby charge. That stage found no clearly lower state that is counted. After all that, one more structure was supplied, since earlier runs suggested a lower state or a further stable charge. At +5 there was one that we had relaxed in PBEsol from a form that this study's own search had set aside. That one was relaxed in r²SCAN in the first supercell and, if it was sound there, in the larger one, which decides. That lowered r²SCAN's own state by 1.73 eV at +5. A form that had been set aside was also relaxed in PBEsol at any nearby charges that the defect held, and was supplied there only if it then seemed likely to win. At +5 one In that has left its site ends 5.8 Å from the defect's centre in the first supercell. Such a form may be two defects that would part further in a crystal, and the size correction takes its charge as one point, so its energy is less sure than usual.", "But for what was supplied, only its likeliest places and some random ones were calculated, so a lower one may have been missed.", "A guest that takes a host atom's site, and leaves that atom between the others, can count as this defect too, but the search often misses such forms. The values aren't compared with those of the two as separate defects, which may cost less.", "At a charge of +5 it has in effect taken one In's site in the first supercell, so the atom without a site is the host's.", "Only the nearest neighbours are listed, so longer bonds may be left out.", "Every value leaves out spin–orbit coupling, which in r²SCAN hardly changes the host's gap. It is strong in the 5d shell of Ta, so any level or spin that involves that shell is less sure.", "The host was relaxed with its symmetry kept. On a coarser k-mesh that both codes took, VASP's gap with the supercell's PAW files differs from our DFT code's in HSE06 by +0.003 eV (+0.1%), and in DD-RSH-CAM by −0.003 eV (−0.1%).", "DD-RSH-CAM's share of exact exchange comes from the electronic permittivity in r²SCAN, and wasn't made self-consistent. Fitted to the screening in the random-phase approximation on r²SCAN's bands, its inverse range is 1.40 Å⁻¹.", "The search can still miss a lower structure. In 91 settled defects of a random sample, twelve further random starting structures at each charge that they held lowered the least energy at some Fermi level by over 0.1 eV in 11, in r²SCAN's first supercell. The median of those falls was 0.4 eV (17% of the gap), and the largest 1.9 eV. Counting unstable charges too, 27 of 424 states fell by over 0.1 eV. This record's values include no such further random structures.", "To scale any error here, 0.1 eV is 3.8% of this crystal's gap in HSE06. The tests and other runs of ours that the methods' notes cite mostly used earlier builds of the programs."], "on r²SCAN": ["Aligned by the mean electrostatic potential, HSE06's valence-band top lies 0.75 eV below r²SCAN's, and its conduction-band bottom 0.19 eV above r²SCAN's, whose gap is 1.66 eV with the supercell's settings. Unless it is said below, a deep level stays put while those edges move, so its depth changes by that edge's shift.", "With r²SCAN, VASP also relaxed the states that are stable or nearly so in a larger supercell, of 160 atoms whose images lie 14.4 Å apart, and corrected them likewise. That changed their energies by +0.26 eV at +5 and −0.35 eV at +4. The results include those changes, while the structures are the first cell's. Any other charge takes the change of the nearest one that was repeated. Counting from the valence-band top, the first cell alone gave (+5/+4) not settled; (+4/+3) not settled; (+3/+2) not settled; (+2/+1) not settled; (+1/0) not settled. A still larger cell might move the formation energy by up to as much again, either way.", "The level (+5/+4) isn't settled: at a charge of +4, no state was found that holds its electron, but with a calculated band mass of 0.21 free-electron masses that would be bound too tightly for a hydrogen-like model. It isn't known whether the defect can turn negative.", "At a charge of +5, it has 6 O at 1.97 to 2.12 Å, and one In atom has moved 3.4 Å away from it.", "From its element at 0 K, whatever else that would form, it costs 3.48 eV less.", "Where Ta has a partly filled d or f shell, its levels are less sure, since r²SCAN misplaces such a shell. At a charge of +5 the correction for the cell's size is 3.9 eV. It takes the charge as a point, and hasn't been tested here at so high a charge, so what rests on that state is less sure than usual.", "These further numbers aren't settled. By r²SCAN's own states, at +5, +4, +3, +2 and +1, the metastable (+4/+3) lies 0.38 eV below the conduction-band bottom, (+3/+2) lies 0.06 eV inside the conduction band, (+2/+1) lies 0.47 eV inside the conduction band and (+5/+4) lies 1.17 eV inside the conduction band. A carrier in a wide orbital is counted from its band edge there, and moves with it from r²SCAN to HSE06. The energy of so spread an electron depends on the cell. At its one k-point, the perfect crystal's lowest empty level lies 0.92 eV above the conduction-band bottom.", "Whether a charge more negative than +4 is stable isn't known, since that turns on an energy that this method can't give.", "These numbers aren't settled, and are only for information. With the Fermi level at the valence-band top, the formation energy came out at −6.29 eV or less at a charge of +4, −3.94 eV or less at +3, −1.56 eV or less at +2, 0.94 eV or less at +1 and 3.52 eV or less at 0. A bound isn't a run's energy, but that of the next charge with a weakly bound carrier added.", "O₂ is taken as no richer than at 1000 K and 1 bar, and all else is at 0 K. With the Fermi level less than 1.73 eV above the valence-band top its energy is below zero, so it would form until it had pushed the Fermi level back.", "The size correction reaches 3.9 eV in the first supercell, so the energy at a charge of +5 is less sure. HSE06 often makes so wide a gap too narrow, by a few tenths of an eV or, in the widest, by over 2 eV, so levels may lie further from one edge or both than is given, and one just inside the true gap may be missed. The edges' error also passes into the formation energies of charged states, and of those with a shallow or localised carrier.", "The chemical potentials rest on energies at 0 K in r²SCAN, by our DFT code, of the elements, the host and any competing phases, each relaxed within its symmetry and searched for lower magnetic states in small cells. Those phases were picked from lists of known and predicted crystals by earlier calculations and learned potentials' estimates, so one may have been missed. Unmeasured cells that seem to be only the host with a little of the guest weren't counted.", "The potentials depend on a compound of which our lists have no measured structure. If it isn't really so stable, the defect would usually cost less."], "on HSE06": ["Our DFT code then relaxed the perfect cell and seven of the defect's structures in HSE06, on the same lattice. The perfect cell's atoms hardly moved. The valence-band top and the gap of 2.61 eV are HSE06's by our DFT code for the crystal's own cell, whose atoms were relaxed likewise, but on a k-mesh and with its symmetry kept. That hardly changed the gap.", "At each structure's end our DFT code searched for a lower electronic state, with the net spin free. The atoms were held in that search, so it can miss a state that is lower only once they have moved. For the states that count it found none more than 0.03 eV lower.", "Last, this hybrid relaxed the defect straight from each supplied structure. At +5 that gave the state that counts, whose gain on relaxing is from there.", "With r²SCAN, VASP also relaxed the states that are stable or nearly so in a larger supercell, of 160 atoms whose images lie 14.4 Å apart, and corrected them likewise. That changed their energies by +0.26 eV at +5 and −0.35 eV at +4. HSE06 wasn't run in that cell, and its energies at those charges are given the same changes. Any other charge takes the change of the nearest one that was repeated. But the hybrid's state takes −0.44 eV at +4 instead, which is r²SCAN's change for another of its structures or spins.", "As the Fermi level rises through the gap, the defect's charge seems to go from +5 to +4, then +3, then +2, then +1, then 0. (+5/+4) isn't settled: at a charge of +4, no state was found that holds its electron, but with a calculated band mass of 0.21 free-electron masses that would be bound too tightly for a hydrogen-like model. (+4/+3) isn't settled: at a charge of +4, no state was found that holds its electron, but with a calculated band mass of 0.21 free-electron masses that would be bound too tightly for a hydrogen-like model. (+3/+2) isn't settled: at a charge of +3, a further electron may well be held like the one before it, but this method can't show by how much. (+2/+1) isn't settled: at a charge of +2, a further electron may well be held like the one before it, but this method can't show by how much. (+1/0) isn't settled: at a charge of +1, a further electron may well be held like the one before it, but this method can't show by how much. It isn't known whether the defect can turn negative.", "Counting from the valence-band top, the study from r²SCAN's energies, in the same gap, has (+5/+4) not settled; (+4/+3) not settled; (+3/+2) not settled; (+2/+1) not settled; (+1/0) not settled. Not all of that study's levels are settled.", "At a charge of +5, it has 6 O at 1.96 to 2.12 Å, and one In atom has moved 3.4 Å away from it.", "The defect's own relaxation in HSE06 gained 0.15 eV at +5 and 0.05 eV at +4.", "Where Ta has a partly filled d or f shell, its levels are less sure, since its starting structures and spins come mostly from semilocal functionals, and a hybrid too can misplace such a shell. At a charge of +5 the correction for the cell's size is 3.2 eV. It takes the charge as a point, and hasn't been tested here at so high a charge, so what rests on that state is less sure than usual.", "These further numbers aren't settled. States at a charge of +3, +2 and +1 aren't counted, since a carrier is held only weakly or loosely, and a distortion that wasn't calculated might trap it. If they are counted, then by HSE06's own states, at +5, +4, +3, +2 and +1, the metastable (+4/+3) lies 0.35 eV below the conduction-band bottom, (+3/+2) lies 0.21 eV inside the conduction band, (+2/+1) lies 0.46 eV inside the conduction band, (+5/+4) lies 0.75 eV inside the conduction band, the uncounted state at a charge of +3 misses being stable by 0.40 eV, the uncounted state at a charge of +1 misses being stable by 1.08 eV and the uncounted state at a charge of +2 misses being stable by 0.62 eV. The energy of so spread an electron depends on the cell. At its one k-point, the perfect crystal's lowest empty level lies 0.93 eV above the conduction-band bottom, and the electron gains up to 0.12 eV by exchange with itself.", "HSE06 often makes so wide a gap too narrow, by a few tenths of an eV or, in the widest, by over 2 eV, so levels may lie further from one edge or both than is given, and one just inside the true gap may be missed."], "on DD-RSH-CAM": ["Our DFT code then relaxed the perfect cell and seven of the defect's structures in DD-RSH-CAM, on the same lattice. The perfect cell's atoms moved by up to 0.01 Å, which gained 0.03 eV, and the defect's structures were given the same moves beforehand. The valence-band top and the gap of 3.68 eV are DD-RSH-CAM's by our DFT code for the crystal's own cell, whose atoms were relaxed likewise, but on a k-mesh and with its symmetry kept. That hardly changed the gap. DD-RSH-CAM's share of exact exchange falls from 100% at short range to 23% at long range, which is the inverse of the crystal's electronic permittivity, and is half way between at 0.3 Å.", "At each structure's end our DFT code searched for a lower electronic state, with the net spin free. The atoms were held in that search, so it can miss a state that is lower only once they have moved. For the states that count it found none more than 0.03 eV lower.", "Last, this hybrid relaxed the defect straight from each supplied structure. At +5 that gave the state that counts, whose gain on relaxing is from there.", "With r²SCAN, VASP also relaxed the states that are stable or nearly so in a larger supercell, of 160 atoms whose images lie 14.4 Å apart, and corrected them likewise. That changed their energies by +0.26 eV at +5 and −0.35 eV at +4. DD-RSH-CAM wasn't run in that cell, and its energies at those charges are given the same changes. Any other charge takes the change of the nearest one that was repeated. But the hybrid's state takes −0.44 eV at +4 instead, which is r²SCAN's change for another of its structures or spins.", "As the Fermi level rises through the gap, the defect's charge seems to go from +5 to +4, then +3, then +2, then +1, then 0. (+5/+4) isn't settled: at a charge of +4, no state was found that holds its electron, but with a calculated band mass of 0.21 free-electron masses that would be bound too tightly for a hydrogen-like model. (+4/+3) isn't settled: at a charge of +4, no state was found that holds its electron, but with a calculated band mass of 0.21 free-electron masses that would be bound too tightly for a hydrogen-like model. (+3/+2) isn't settled: at a charge of +3, a further electron may well be held like the one before it, but this method can't show by how much. (+2/+1) isn't settled: at a charge of +2, a further electron may well be held like the one before it, but this method can't show by how much. (+1/0) isn't settled: at a charge of +1, a further electron may well be held like the one before it, but this method can't show by how much. It isn't known whether the defect can turn negative.", "Counting from the valence-band top, the study from r²SCAN's energies, in HSE06's gap of 2.6 eV, has (+5/+4) not settled; (+4/+3) not settled; (+3/+2) not settled; (+2/+1) not settled; (+1/0) not settled. Not all of that study's levels are settled.", "At a charge of +5, it has 6 O at 1.95 to 2.11 Å, and one In atom has moved 3.4 Å away from it.", "The defect's own relaxation in DD-RSH-CAM gained 0.26 eV at +5 and 0.46 eV at +4.", "Where Ta has a partly filled d or f shell, its levels are less sure, since its starting structures and spins come mostly from semilocal functionals, and a hybrid too can misplace such a shell. At a charge of +5 the correction for the cell's size is 3.2 eV. It takes the charge as a point, and hasn't been tested here at so high a charge, so what rests on that state is less sure than usual.", "These further numbers aren't settled. States at a charge of +3, +2 and +1 aren't counted, since a carrier is held only weakly or loosely, and a distortion that wasn't calculated might trap it. If they are counted, then by DD-RSH-CAM's own states, at +5, +4, +3, +2 and +1, the metastable (+4/+3) lies 0.59 eV below the conduction-band bottom, (+5/+3) lies 0.07 eV below the conduction-band bottom, (+3/+2) lies 0.03 eV inside the conduction band, (+2/+1) lies 0.22 eV inside the conduction band, (+5/+4) lies 0.45 eV inside the conduction band, the uncounted state at a charge of +1 misses being stable by 0.25 eV and the uncounted state at a charge of +2 misses being stable by 0.03 eV. The energy of so spread an electron depends on the cell. At its one k-point, the perfect crystal's lowest empty level lies 0.96 eV above the conduction-band bottom, and the electron gains up to 0.41 eV by exchange with itself.", "In our tests on oxides of Zn, Cd or main-group metals, DD-RSH-CAM's gap was usually wider than the measured one, in nine of them by 0.7 eV on average. So this gap may be too wide, and levels may lie nearer one edge or both than is given."]}, "run_times": ["HSE06 single point, with a search for lower states, in our DFT code (80 atoms): 14 s on one H100.", "HSE06 relaxation, with a search for lower states, in our DFT code, 2 runs (80 to 81 atoms): 13 to 18 s each on one H200.", "HSE06 band edges of the host in our DFT code (40 atoms): 54 s on 16 vCPUs (AMD EPYC).", "HSE06 relaxation of the host's own cell in our DFT code (40 atoms): 105 s on 8 vCPUs (AMD EPYC).", "HSE06 band edges of the host in our DFT code (40 atoms): 225 s on 8 vCPUs (Intel Xeon).", "HSE06 relaxation, with a search for lower states, in our DFT code, 6 runs (81 atoms): 476 to 2,195 s each on 8 vCPUs (AMD EPYC, Intel Xeon).", "DD-RSH-CAM single point, with a search for lower states, in our DFT code (80 atoms): 454 s on 8 vCPUs (AMD EPYC).", "DD-RSH-CAM relaxation, with a search for lower states, in our DFT code, 7 runs (80 to 81 atoms): 398 to 3,712 s each on 8 vCPUs (AMD EPYC, Intel Xeon).", "DD-RSH-CAM band edges of the host in our DFT code (40 atoms): 102 s on 16 vCPUs (AMD EPYC).", "DD-RSH-CAM relaxation of the host's own cell in our DFT code (40 atoms): 226 s on 8 vCPUs (Intel Xeon).", "DD-RSH-CAM band edges of the host in our DFT code (40 atoms): 318 s on 8 vCPUs (AMD EPYC).", "DD-RSH-CAM relaxation, with a search for lower states, in our DFT code (81 atoms): 33 s on one H200.", "HSE06 single point of a reference in our DFT code (1 atoms): 27 s on 8 vCPUs (AMD EPYC).", "r²SCAN single point, with a search for lower states, in our DFT code, 2 runs (80 to 81 atoms): 42 to 90 s each on 8 vCPUs (AMD EPYC, Intel Xeon).", "r²SCAN single point of a reference in our DFT code (1 atoms): 4 s on 8 vCPUs (AMD EPYC)."]}